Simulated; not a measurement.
{"formula": "MgCdS2", "space_group": "P-4m2", "property": "piezoelectric response", "method": {"name": "r²SCAN, from the Berry phases and stresses of strained cells, the Born charges and the vibrations at Γ, at 0 K", "program": "dft", "known_error": "In our tests of r²SCAN on three crystals like wurtzite, d₃₃ was 2 to 20% from the measured one, and a soft crystal's coefficients, or those whose electrons' and atoms' parts largely cancel, can be much further off."}, "notes": ["The coefficients are the independent ones of one domain, in Voigt's notation, with x along a and y in the plane of a and b. e is for a held strain, and d for a free crystal. Both change sign in the inverted crystal.", "The remaining notes are on the crystal's structure and ground state.", "The gap in r²SCAN is typically 20 to 30% too narrow, by our tests."], "values": {"largest_longitudinal_e_C_per_m2": 0.35, "largest_longitudinal_d_pC_per_N": 6.2, "largest_shear_d_pC_per_N": 11.4, "size_of_hydrostatic_d_pC_per_N": 0.0, "largest_longitudinal_g_mV_m_per_N": 88.5, "largest_thickness_coupling_k2_percent": 1.8, "largest_shear_thickness_coupling_k2_percent": 4.8, "largest_clamped_film_e31f_C_per_m2": 0.33, "largest_harvesting_figure_GPa": 1.6, "e_C_per_m2": {"e15": 0.29, "e31": 0.32}, "d_pC_per_N": {"d15": 10.4, "d31": 5.7}, "elastic_constants_GPa": {"C11": 92.0, "C12": 35.9, "C13": 53.3, "C33": 72.1, "C44": 28.2, "C66": 10.9}}, "structure": {"cell": {"a": 4.084, "c": 11.513}, "sites": [["Mg", "2g", 0, 0.5, 0.1194], ["Cd", "2g", 0, 0.5, 0.6309], ["S", "1a", 0, 0, 0], ["S", "1d", 0, 0, 0.5], ["S", "2f", 0.5, 0.5, 0.2376]], "relaxed_in": "r²SCAN", "starting_structure": "a calculated one from the Alexandria database"}, "ground_state": {"method": "r²SCAN", "program": "dft", "energy_above_hull_meV_per_atom": 19, "magnetic_order": "none"}, "notes_on_the_results": {"notes": ["The longitudinal e is largest in size along (x, y, z) = (0.82, 0.00, 0.58), at +0.35 C/m². Of that, −0.59 comes from the electrons with the atoms held, and +0.94 from the atoms' shifts.", "A plate's most nearly longitudinal thickness vibration has a coupling k² of up to 1.8%, with the plate's normal along (x, y, z) = (0.81, 0.00, 0.58). Along it, the static permittivity with the cell held is 7.5, and the stiffness against stretching is 98 GPa. A shear thickness vibration's k² is up to 4.8%, with the normal along (x, y, z) = (0.50, 0.50, 0.71). Its motion is along (x, y, z) = (0.71, −0.71, 0.00), with an e of 0.31 C/m² in size and a stiffness at zero field of 28.2 GPa. The static permittivity along that normal is 7.5.", "In a film that its substrate holds in the plane, the transverse coefficient e₃₁,f, which is the charge on its faces for a stretch in the plane, is up to 0.33 C/m² in size, with the film's normal along (x, y, z) = (0.82, 0.00, 0.58). With that normal, e₃₁,f is −0.33 C/m² for a stretch along (x, y, z) = (0.00, 1.00, 0.00), against −0.31 for one across that. Of the −0.33, +0.54 comes from the electrons with the atoms held, and −0.87 from the atoms' shifts. The harvesting figure e₃₁,f²/ε is up to 1.6 GPa, with the normal along (x, y, z) = (0.82, 0.00, 0.58), where the film's relative permittivity is 7.7.", "In size, the largest longitudinal d is 6.2 pC/N, along (x, y, z) = (0.82, 0.00, 0.58). The largest voltage coefficient g of a plate with electrodes on its faces, which is d over the free crystal's permittivity, both along its normal, is 88.5 mV m/N, along (x, y, z) = (0.82, 0.00, 0.58). The largest shear coefficient of any cut is 11.4 pC/N in size, with the field along c, and the shear in the plane normal to the field. The crystal isn't polar, so an equal pressure on all sides gives no polarisation."]}, "run_times": {"this_property": ["r²SCAN DFPT Γ-point phonons, permittivity and Born charges with their ground state (8 atoms, 100 k-points, further k-points of its own for the field's response): 31 s on 16 vCPUs (AMD EPYC).", "r²SCAN single point with Berry-phase polarisation, 5 runs (8 atoms, 108 k-points): 16 to 21 s each on 4 vCPUs (Intel Xeon), summing to 90 s.", "Together these used 14 vCPU-minutes."]}}